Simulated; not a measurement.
{"material": "R-3m PtCoO₂(01-12) on I-43d Y₂C₃(110)", "family": "joints between two conductors", "design": {"substrate": "Y2C3", "film": "PtCoO2", "fit": 1}, "method": "One abrupt interface between two stoichiometric slabs in vacuum, at 0 K, with the film strained to the substrate. Indices are on the axes of each space group's standard setting. Each crystal was relaxed beforehand in r²SCAN+rVV10 in VASP. The learned potential PET-MAD ranked its faces and endings, and with D3 chose the arrangement, and but for magnetic metals and some other magnets set the film's thinning and inner displacements and each slab's far face, which DFT holds as they are. r²SCAN+rVV10 in our DFT code (PAW, 480 eV, dipole correction) relaxed up to 6 Å on each side of the interface, and the same atoms of each slab alone, for up to three pairs of endings. The values are those of the pair with the highest work of separation less the cost of its two cuts, which is the potential's less what the bare slabs gain in DFT.", "check_against_measurements": {"summary": "The works were compared with published values for 30 pairs. The 6 pairs of solid elements, whose values rest on estimated surface energies, were 0.27 J/m² off (root mean square), but the 24 of a metal on a carbide, nitride or boride, mostly measured as liquid drops and then raised by 28% (the median by which the solid metals' calculated surface energies exceed their liquids' measured surface tensions), were 1.3 J/m² too high on average, and their differences hardly beat predicting none (1.15 against 1.26 J/m²). The work functions of 41 faces, nearly all of elements, were 0.31 eV off, and 0.11 eV too low on average. Works between other compounds, and the distance, are unchecked. About a fifth of the library was added after this comparison: most of its magnets, ordered alloys and semimetals, every crystal of over 24 atoms, and those with Pr, Nd or a noble gas.", "properties": {"work of separation": {"bar": "missed, with an error in a change of 1.18 J/m², against a bar of 0.45 and 1.44 for predicting no change", "least_change_taken_as_resolved": "1.45 J/m²"}, "contact potential": {"bar": "missed, with an error in a change of 0.41 eV, against a bar of 0.30 and 0.82 for predicting no change", "least_change_taken_as_resolved": "0.45 eV"}}}, "warnings": ["Nothing tests how far the two crystals would react in time, or whether this interface could be grown. Other faces, endings or oxygen contents can give very different values."], "caution": "Some of these results are doubtful; see the notes after them.", "substrate": {"formula": "Y2C3", "space_group": "I-43d", "lattice_lengths_A": [8.221, 8.221, 8.221], "face": "(110)", "cells_in_the_ending": 1, "outer_planes_before_relaxing": "Y₂C, Y at 0.6 Å, C₃ at 1.4 Å, C at 1.7 Å", "on_the_relaxed_bare_face": "each element's outermost atom lies at a depth of 0.0 Å for Y and 0.2 Å for C", "bare_work_function_eV": 3.01}, "film": {"formula": "PtCoO2", "space_group": "R-3m", "lattice_lengths_A": [2.815, 2.815, 17.819], "face": "(01-12)", "cells_in_the_ending": 1, "outer_planes_before_relaxing": "O, PtCo at 0.5 Å, O at 1.1 Å, O at 2.4 Å", "on_the_relaxed_bare_face": "each element's outermost atom lies at a depth of 0.0 Å for O, 0.5 Å for Co and 0.5 Å for Pt", "note": "The lattice lengths are the unstrained crystal's, and the bare levels the strained film's.", "bare_work_function_eV": 4.99}, "fit": "8 cells of PtCoO₂(01-12) on 3 of Y₂C₃(110), with [2-1-10] along [1-10], in 143.4 Å² and 280 atoms; the film is strained by +3.2% and +0.1% in the plane and −1.1% along its normal", "values": {"work_of_separation_J_per_m2": 2.65, "shortest_distance_across_A": 2.14, "contact_potential_eV": 1.98}, "standard_errors": {}, "definitions": {"work_of_separation_J_per_m2": "The energy to part the interface into two relaxed slabs, with the film still strained.", "shortest_distance_across_A": "The shortest distance between an atom of the substrate and one of the film.", "contact_potential_eV": "The film's work function less the substrate's, on the bare faces that join."}, "search": ["the learned potential PET-MAD, with D3's dispersion, relaxed 48 placings of 3 pairs of endings, and has a work of separation of 2.77 J/m² for this one", "Y₂C₃ ends, before relaxing and in one cell of its face, in Y₂C, Y at 0.6 Å, C₃ at 1.4 Å, C at 1.7 Å", "PtCoO₂ ends, before relaxing and in one cell of its face, in O, PtCo at 0.5 Å, O at 1.1 Å, O at 2.4 Å"], "other_endings": ["in the same DFT with Y₂C₃ ending in YC, Y at 0.6 Å, C₃ at 1.4 Å, C at 1.7 Å (the cut goes through a plane of Y₂C₂, and leaves it partly filled, with YC), which ranks 0.45 J/m² behind: contact potential +2.64 eV and work of separation 2.38 J/m², with a bare work function of 2.35 eV for Y₂C₃ and Co–C nearest across (its joined cell's furthest atom, of C, moved 2.45 Å; less sure, for a rearranged joined cell and a slab that may have changed form)", "in the same DFT with Y₂C₃ ending in C, Y at 0.3 Å, C₃ at 1.1 Å, C at 1.5 Å, which ranks 1.18 J/m² behind: contact potential +2.22 eV and work of separation 1.50 J/m², with a bare work function of 2.76 eV for Y₂C₃ and Co–C nearest across (its joined cell's furthest atom, of Y, moved 1.89 Å; less sure, for a rearranged joined cell, the start of a reaction or of mixing and an unsettled relaxation)"], "bonding": "shortest distance across 2.14 Å (O–Y, the film's atom first); contacts within 1.17 times their covalent radii and 0.7 Å of both atoms' shortest: O–Y 9.8 per nm² at 2.14–2.90 Å, Co–Y 4.9 per nm² at 2.45–3.22 Å, Pt–Y 7.0 per nm² at 2.79–3.17 Å", "structure": {"cell_A": [[-9.492, 6.712, 0.0], [-2.373, -13.424, 0.0], [0.0, 0.0, 36.0]], "symbols": "C Y C C C C Y C Y Y C Y C C C C Y C Y Y C Y C C C C Y C Y Y C Y C C C C Y C Y Y C Y C C C C Y C Y Y C Y C C C C Y C Y Y C Y C C C C Y C Y Y C Y C C C C Y C Y Y C Y C C C C Y C Y Y C Y C C C C Y C Y Y C Y C C C C Y C Y Y C Y C C C C Y C Y Y O Co Pt O O Co Pt O O Co Pt O O Co Pt O O Co Pt O O Co Pt O O Co Pt O O Co Pt O O Co Pt O O Co Pt O O Co Pt O O Co Pt O O Co Pt O O Co Pt O O Co Pt O O Co Pt O O Co Pt O O Co Pt O O Co Pt O O Co Pt O O Co Pt O O Co Pt O O Co Pt O O Co Pt O O Co Pt O O Co Pt O O Co Pt O O Co Pt O O Co Pt O O Co Pt O O Co Pt O O Co Pt O O Co Pt O O Co Pt O O Co Pt O O Co Pt O O Co Pt O O Co Pt O O Co Pt O O Co Pt O", "substrate_atoms": 120, "positions_from_the_learned_potential_A": [[-4.95, -0.66, 6.5], [-10.19, 0.78, 6.63], [-5.97, -1.24, 6.95], [-7.9, 0.91, 7.48], [-5.3, -4.56, 7.61], [-1.66, -4.09, 7.69], [-0.9, -1.48, 8.23], [-2.1, -3.6, 8.82], [-4.54, -2.4, 8.72], [-3.34, -5.78, 8.76], [-3.12, -0.19, 8.77], [-9.29, 2.07, 9.56], [-2.66, -0.69, 9.93], [-6.19, -1.04, 10.07], [-9.16, 4.46, 10.21], [-4.44, -4.25, 10.5], [-2.17, -2.98, 11.15], [-3.79, -4.89, 11.46], [-1.9, -6.71, 11.73], [-7.83, -0.0, 11.73], [-9.7, 1.83, 11.98], [-5.66, -3.14, 12.33], [-0.91, -4.23, 12.92], [-3.42, -2.19, 13.18], [-2.69, -1.06, 13.27], [-6.31, -1.13, 13.31], [-3.35, -4.67, 14.14], [-6.49, 0.01, 13.91], [-9.18, 1.03, 14.65], [-0.95, -2.38, 14.51], [-5.66, -3.74, 15.08], [-4.57, -1.36, 15.19], [-4.72, -3.76, 16.07], [-1.45, -4.39, 16.08], [-1.89, -5.62, 16.09], [-2.26, -1.19, 16.33], [-4.5, -6.26, 17.14], [-1.11, -0.73, 16.65], [-8.91, 4.05, 17.48], [-3.03, -3.3, 17.67], [-9.7, -7.37, 6.5], [-3.08, 0.78, 6.63], [-8.35, 5.48, 6.95], [-3.16, -12.52, 7.48], [-7.68, 2.15, 7.61], [-4.03, 2.62, 7.69], [-5.65, -8.2, 8.23], [-4.47, 3.11, 8.82], [-6.91, 4.31, 8.72], [-5.71, 0.93, 8.76], [-7.86, -6.9, 8.77], [-4.54, -11.36, 9.56], [-7.41, -7.4, 9.93], [-8.56, 5.67, 10.07], [-4.42, -8.96, 10.21], [-6.82, 2.46, 10.5], [-6.91, -9.69, 11.15], [-6.16, 1.82, 11.46], [-4.27, -0.0, 11.73], [-0.71, 0.0, 11.73], [-2.58, 1.83, 11.98], [-8.06, 3.71, 12.32], [-5.5, -10.89, 12.99], [-8.09, -8.93, 13.17], [-7.4, -7.76, 13.26], [-8.53, 5.99, 13.38], [-5.75, 2.22, 14.16], [-11.75, -6.73, 14.11], [-1.99, 0.99, 14.73], [-5.76, -9.03, 14.6], [-8.11, 3.29, 14.99], [-9.2, -7.92, 15.13], [-7.19, 3.11, 15.95], [-3.87, 2.24, 16.08], [-4.38, 1.06, 16.16], [-7.05, -7.83, 16.48], [-6.3, 0.1, 17.82], [-6.05, -8.21, 17.22], [-4.43, -10.07, 17.77], [-5.53, 3.38, 17.61], [-2.58, -7.37, 6.5], [-7.82, -5.93, 6.63], [-3.6, -7.95, 6.95], [-5.53, -5.81, 7.48], [-2.93, -11.27, 7.61], [-8.78, -4.09, 7.69], [-8.02, -1.48, 8.23], [-9.21, -3.6, 8.82], [-2.17, -9.12, 8.72], [-10.46, -5.78, 8.76], [-10.24, -0.19, 8.77], [-6.92, -4.65, 9.56], [-9.78, -0.69, 9.93], [-3.82, -7.75, 10.07], [-6.79, -2.25, 10.21], [-2.07, -10.97, 10.5], [-9.29, -2.98, 11.15], [-10.91, -4.89, 11.46], [-9.02, -6.71, 11.73], [-5.46, -6.71, 11.73], [-7.33, -4.89, 11.98], [-3.34, -9.62, 12.25], [-8.17, -4.38, 12.92], [-10.57, -2.12, 13.1], [-9.79, -1.01, 13.34], [-3.99, -7.59, 13.48], [-10.48, -4.63, 13.98], [-4.51, -6.83, 14.51], [-6.95, -5.73, 14.53], [-8.11, -2.43, 14.46], [-2.97, -10.65, 15.67], [-2.23, -7.92, 15.04], [-2.12, -9.95, 16.42], [-8.89, -4.35, 16.06], [-9.15, -5.62, 15.95], [-8.23, -0.57, 16.2], [-11.29, -5.68, 17.33], [-7.52, -1.56, 16.63], [-6.81, -3.65, 17.51], [-9.77, -2.19, 17.61], [-3.15, -5.88, 29.5], [-3.72, -4.16, 29.02], [-4.24, -7.42, 28.97], [-1.83, -4.0, 28.6], [-3.94, -4.48, 27.22], [-2.1, -4.39, 26.75], [-5.07, -6.07, 26.7], [-2.63, -2.63, 26.24], [-2.39, -4.81, 24.93], [-2.93, -3.04, 24.43], [-3.52, -6.4, 24.43], [-1.09, -2.96, 23.94], [-3.23, -3.46, 22.61], [-1.39, -3.36, 22.12], [-4.35, -5.05, 22.12], [-5.45, -6.63, 21.56], [-1.7, -3.77, 20.24], [-5.73, -7.08, 19.69], [-2.79, -5.39, 19.73], [-3.89, -6.97, 19.15], [-1.96, 0.84, 29.5], [-4.9, -10.88, 29.02], [-3.05, -0.7, 28.97], [-3.01, -10.72, 28.6], [-5.13, -11.19, 27.22], [-3.29, -11.1, 26.75], [-3.88, 0.64, 26.7], [-3.82, -9.34, 26.24], [-3.58, -11.52, 24.93], [-4.11, -9.76, 24.43], [-2.33, 0.31, 24.43], [-2.27, -9.67, 23.93], [-4.39, -10.16, 22.61], [-2.54, -10.07, 22.1], [-3.14, 1.66, 22.16], [-4.27, 0.1, 21.65], [-2.82, -10.48, 20.22], [-4.46, -0.28, 19.73], [-3.94, -12.11, 19.72], [-2.68, -0.23, 19.29], [-10.27, -0.84, 29.5], [-1.35, -5.84, 29.02], [-1.87, -9.09, 28.97], [-8.94, 1.03, 28.6], [-1.57, -6.16, 27.22], [-9.22, 0.64, 26.75], [-2.7, -7.75, 26.7], [-9.75, 2.4, 26.24], [-9.51, 0.23, 24.93], [-10.05, 1.99, 24.43], [-10.64, -1.37, 24.43], [-8.21, 2.08, 23.94], [-10.34, 1.59, 22.62], [-8.49, 1.69, 22.13], [-1.99, -6.72, 22.17], [-3.08, -8.3, 21.67], [-8.8, 1.31, 20.28], [-3.32, -8.66, 19.74], [-9.9, -0.29, 19.88], [-10.99, -1.89, 19.37], [-9.08, 5.87, 29.5], [-2.53, -12.55, 29.02], [-0.68, -2.38, 28.97], [-10.13, -5.68, 28.6], [-2.76, -12.87, 27.22], [-10.41, -6.07, 26.75], [-1.51, -1.04, 26.7], [-10.94, -4.31, 26.24], [-10.7, -6.49, 24.93], [-11.23, -4.72, 24.43], [-9.45, 5.34, 24.43], [-9.39, -4.64, 23.92], [-11.5, -5.13, 22.6], [-9.66, -5.04, 22.09], [-0.77, -0.01, 22.16], [-1.9, -1.59, 21.7], [-9.93, -5.45, 20.2], [-2.15, -1.9, 19.83], [-11.07, -7.05, 19.76], [-0.36, -1.9, 19.32], [-7.9, -2.52, 29.5], [-8.46, -0.81, 29.02], [-8.99, -4.06, 28.97], [-6.57, -0.65, 28.6], [-8.69, -1.12, 27.22], [-6.85, -1.04, 26.75], [-9.82, -2.72, 26.7], [-7.38, 0.72, 26.24], [-7.14, -1.45, 24.93], [-7.67, 0.31, 24.43], [-8.27, -3.05, 24.43], [-5.83, 0.4, 23.92], [-7.95, -0.09, 22.61], [-6.11, 0.02, 22.1], [-9.06, -1.7, 22.16], [-10.18, -3.28, 21.64], [-6.39, -0.34, 20.19], [-10.48, -3.69, 19.77], [-7.52, -1.96, 19.76], [-8.62, -3.58, 19.12], [-6.71, 4.19, 29.5], [-9.65, -7.52, 29.02], [-7.8, 2.65, 28.97], [-7.76, -7.36, 28.6], [-9.88, -7.84, 27.22], [-8.03, -7.75, 26.75], [-8.63, 3.99, 26.7], [-8.57, -5.99, 26.24], [-8.33, -8.16, 24.93], [-8.86, -6.4, 24.43], [-7.08, 3.67, 24.43], [-7.02, -6.31, 23.91], [-9.13, -6.8, 22.61], [-7.29, -6.71, 22.08], [-7.91, 5.03, 22.19], [-9.03, 3.46, 21.7], [-7.57, -7.11, 20.23], [-9.36, 3.05, 19.83], [-8.77, -8.64, 19.83], [-7.53, 3.21, 19.18], [-5.52, -4.2, 29.5], [-6.09, -2.49, 29.02], [-6.61, -5.74, 28.97], [-4.2, -2.33, 28.6], [-6.32, -2.8, 27.22], [-4.47, -2.71, 26.75], [-7.44, -4.4, 26.7], [-5.01, -0.95, 26.24], [-4.77, -3.13, 24.93], [-5.3, -1.37, 24.43], [-5.89, -4.72, 24.43], [-3.46, -1.28, 23.93], [-5.59, -1.77, 22.6], [-3.75, -1.68, 22.11], [-6.7, -3.37, 22.1], [-7.81, -4.94, 21.57], [-4.01, -2.08, 20.23], [-8.08, -5.38, 19.7], [-5.1, -3.73, 19.74], [-6.21, -5.33, 19.02], [-4.34, 2.51, 29.5], [-7.28, -9.2, 29.02], [-5.43, 0.97, 28.97], [-5.38, -9.04, 28.6], [-7.5, -9.51, 27.22], [-5.66, -9.43, 26.75], [-6.26, 2.32, 26.7], [-6.19, -7.67, 26.24], [-5.95, -9.84, 24.93], [-6.49, -8.08, 24.43], [-4.71, 1.99, 24.43], [-4.65, -7.99, 23.92], [-6.77, -8.47, 22.61], [-4.92, -8.39, 22.1], [-5.54, 3.37, 22.17], [-6.64, 1.79, 21.69], [-5.17, -8.82, 20.25], [-7.0, 1.48, 19.77], [-6.31, -10.42, 19.86], [-5.13, 1.54, 19.16]], "relaxed_positions_A": [[-4.95, -0.66, 6.5], [-10.19, 0.78, 6.63], [-5.97, -1.24, 6.95], [-7.9, 0.91, 7.48], [-5.3, -4.56, 7.61], [-1.66, -4.09, 7.69], [-0.9, -1.48, 8.23], [-2.1, -3.6, 8.82], [-4.54, -2.4, 8.72], [-3.34, -5.78, 8.76], [-3.12, -0.19, 8.77], [-9.29, 2.07, 9.56], [-2.66, -0.69, 9.93], [-6.19, -1.04, 10.07], [-9.16, 4.46, 10.21], [-4.44, -4.25, 10.5], [-2.17, -2.98, 11.15], [-3.79, -4.89, 11.46], [-1.9, -6.71, 11.73], [-7.83, 0.0, 11.73], [-9.7, 1.83, 11.98], [-5.68, -3.13, 12.26], [-0.9, -4.28, 12.94], [-3.42, -2.18, 13.21], [-2.74, -1.04, 13.34], [-6.31, -1.19, 13.33], [-3.37, -4.7, 14.16], [-6.38, -0.01, 13.86], [-9.17, 1.04, 14.74], [-0.96, -2.35, 14.53], [-5.62, -3.94, 15.32], [-4.63, -1.32, 15.29], [-4.58, -3.7, 16.14], [-1.36, -4.37, 16.18], [-1.86, -5.58, 16.05], [-2.27, -1.17, 16.37], [-4.5, -6.2, 17.22], [-1.13, -0.69, 16.7], [-8.95, 3.91, 17.47], [-2.93, -3.25, 17.74], [-9.7, -7.37, 6.5], [-3.08, 0.78, 6.63], [-8.35, 5.48, 6.95], [-3.16, -12.52, 7.48], [-7.68, 2.15, 7.61], [-4.03, 2.62, 7.69], [-5.65, -8.2, 8.23], [-4.47, 3.11, 8.82], [-6.91, 4.31, 8.72], [-5.71, 0.93, 8.76], [-7.86, -6.9, 8.77], [-4.54, -11.36, 9.56], [-7.41, -7.4, 9.93], [-8.56, 5.67, 10.07], [-4.42, -8.96, 10.21], [-6.82, 2.46, 10.5], [-6.91, -9.69, 11.15], [-6.16, 1.82, 11.46], [-4.27, 0.0, 11.73], [-0.71, 0.0, 11.73], [-2.58, 1.83, 11.98], [-8.08, 3.72, 12.3], [-5.49, -10.91, 13.0], [-8.09, -8.91, 13.16], [-7.45, -7.74, 13.32], [-8.59, 5.92, 13.38], [-5.73, 2.17, 14.19], [-11.75, -6.72, 14.11], [-2.0, 1.01, 14.75], [-5.79, -8.99, 14.65], [-8.07, 3.25, 14.95], [-9.26, -7.91, 15.18], [-7.17, 3.1, 15.94], [-3.84, 2.26, 16.17], [-4.33, 1.06, 16.1], [-7.11, -7.86, 16.51], [-6.34, 0.11, 17.85], [-6.09, -8.11, 17.29], [-4.46, -10.05, 17.76], [-5.55, 3.38, 17.63], [-2.58, -7.37, 6.5], [-7.82, -5.93, 6.63], [-3.6, -7.95, 6.95], [-5.53, -5.81, 7.48], [-2.93, -11.27, 7.61], [-8.78, -4.09, 7.69], [-8.02, -1.48, 8.23], [-9.21, -3.6, 8.82], [-2.17, -9.12, 8.72], [-10.46, -5.78, 8.76], [-10.24, -0.19, 8.77], [-6.92, -4.65, 9.56], [-9.78, -0.69, 9.93], [-3.82, -7.75, 10.07], [-6.79, -2.25, 10.21], [-2.07, -10.97, 10.5], [-9.29, -2.98, 11.15], [-10.91, -4.89, 11.46], [-9.02, -6.71, 11.73], [-5.46, -6.71, 11.73], [-7.33, -4.89, 11.98], [-3.34, -9.66, 12.24], [-8.11, -4.35, 12.94], [-10.51, -2.15, 13.18], [-9.83, -0.97, 13.38], [-3.99, -7.62, 13.46], [-10.51, -4.63, 14.02], [-4.55, -6.83, 14.44], [-6.97, -5.72, 14.56], [-8.16, -2.42, 14.47], [-2.94, -10.67, 15.75], [-2.27, -7.9, 15.1], [-2.05, -9.95, 16.42], [-8.89, -4.31, 16.1], [-9.13, -5.58, 15.98], [-8.13, -0.58, 16.21], [-11.29, -5.68, 17.39], [-7.34, -1.57, 16.52], [-6.77, -3.64, 17.54], [-9.7, -2.19, 17.59], [-3.11, -5.84, 29.53], [-3.68, -4.12, 29.05], [-4.2, -7.38, 29.0], [-1.79, -3.96, 28.63], [-3.91, -4.44, 27.25], [-2.06, -4.35, 26.78], [-5.03, -6.03, 26.73], [-2.6, -2.59, 26.27], [-2.36, -4.77, 24.96], [-2.89, -3.0, 24.46], [-3.48, -6.36, 24.46], [-1.05, -2.91, 23.97], [-3.2, -3.41, 22.65], [-1.35, -3.31, 22.15], [-4.31, -5.01, 22.15], [-5.41, -6.58, 21.58], [-1.66, -3.69, 20.31], [-5.7, -7.06, 19.68], [-2.76, -5.32, 19.78], [-3.85, -6.91, 19.16], [-1.93, 0.88, 29.53], [-4.87, -10.84, 29.05], [-3.02, -0.66, 29.0], [-2.98, -10.68, 28.63], [-5.09, -11.15, 27.25], [-3.25, -11.06, 26.78], [-3.85, 0.68, 26.73], [-3.78, -9.3, 26.27], [-3.54, -11.48, 24.96], [-4.08, -9.72, 24.46], [-2.3, 0.35, 24.46], [-2.23, -9.63, 23.95], [-4.35, -10.12, 22.64], [-2.5, -10.02, 22.11], [-3.1, 1.7, 22.19], [-4.23, 0.15, 21.67], [-2.78, -10.42, 20.25], [-4.43, -0.22, 19.73], [-3.9, -12.06, 19.73], [-2.66, -0.19, 19.26], [-10.23, -0.8, 29.53], [-1.31, -5.8, 29.05], [-1.83, -9.05, 29.0], [-8.91, 1.07, 28.63], [-1.53, -6.12, 27.25], [-9.18, 0.68, 26.78], [-2.66, -7.71, 26.73], [-9.72, 2.44, 26.27], [-9.48, 0.27, 24.96], [-10.01, 2.03, 24.46], [-10.6, -1.33, 24.46], [-8.17, 2.12, 23.98], [-10.31, 1.63, 22.65], [-8.45, 1.74, 22.16], [-1.94, -6.68, 22.19], [-3.03, -8.25, 21.67], [-8.76, 1.37, 20.33], [-3.28, -8.63, 19.67], [-9.86, -0.24, 19.91], [-10.95, -1.83, 19.29], [-9.05, 5.91, 29.53], [-2.5, -12.51, 29.05], [-0.64, -2.34, 29.0], [-10.09, -5.64, 28.63], [-2.72, -12.83, 27.25], [-10.37, -6.03, 26.78], [-1.47, -1.0, 26.73], [-10.9, -4.27, 26.27], [-10.66, -6.45, 24.96], [-11.2, -4.68, 24.46], [-9.42, 5.38, 24.46], [-9.35, -4.59, 23.95], [-11.47, -5.08, 22.63], [-9.62, -4.99, 22.11], [-0.74, 0.04, 22.17], [-1.86, -1.54, 21.73], [-9.88, -5.39, 20.25], [-2.1, -1.81, 19.83], [-11.02, -7.02, 19.82], [-0.32, -1.86, 19.29], [-7.86, -2.48, 29.53], [-8.43, -0.77, 29.05], [-8.95, -4.02, 29.0], [-6.54, -0.61, 28.63], [-8.65, -1.08, 27.25], [-6.81, -1.0, 26.78], [-9.78, -2.68, 26.73], [-7.34, 0.76, 26.27], [-7.1, -1.41, 24.96], [-7.64, 0.35, 24.46], [-8.23, -3.01, 24.46], [-5.79, 0.44, 23.96], [-7.92, -0.04, 22.64], [-6.07, 0.07, 22.13], [-9.03, -1.65, 22.17], [-10.14, -3.22, 21.65], [-6.35, -0.29, 20.24], [-10.45, -3.64, 19.73], [-7.48, -1.92, 19.8], [-8.58, -3.53, 19.09], [-6.67, 4.23, 29.53], [-9.61, -7.48, 29.05], [-7.76, 2.69, 29.0], [-7.72, -7.32, 28.63], [-9.84, -7.8, 27.25], [-8.0, -7.71, 26.78], [-8.59, 4.03, 26.73], [-8.53, -5.95, 26.27], [-8.29, -8.12, 24.96], [-8.82, -6.36, 24.46], [-7.04, 3.71, 24.46], [-6.97, -6.27, 23.95], [-9.09, -6.76, 22.64], [-7.24, -6.66, 22.1], [-7.88, 5.08, 22.22], [-8.99, 3.51, 21.73], [-7.54, -7.06, 20.27], [-9.34, 3.08, 19.81], [-8.75, -8.59, 19.88], [-7.51, 3.27, 19.16], [-5.49, -4.16, 29.53], [-6.06, -2.45, 29.05], [-6.58, -5.7, 29.0], [-4.16, -2.29, 28.63], [-6.28, -2.76, 27.25], [-4.44, -2.67, 26.78], [-7.41, -4.36, 26.73], [-4.97, -0.91, 26.27], [-4.73, -3.09, 24.96], [-5.26, -1.33, 24.46], [-5.86, -4.68, 24.46], [-3.42, -1.23, 23.96], [-5.56, -1.72, 22.63], [-3.72, -1.63, 22.14], [-6.67, -3.32, 22.15], [-7.77, -4.89, 21.6], [-3.97, -2.0, 20.28], [-8.06, -5.34, 19.7], [-5.05, -3.66, 19.78], [-6.15, -5.31, 18.99], [-4.3, 2.55, 29.53], [-7.24, -9.16, 29.05], [-5.39, 1.01, 29.0], [-5.35, -9.0, 28.63], [-7.47, -9.47, 27.25], [-5.62, -9.39, 26.78], [-6.22, 2.36, 26.73], [-6.16, -7.63, 26.27], [-5.92, -9.8, 24.96], [-6.45, -8.04, 24.46], [-4.67, 2.03, 24.46], [-4.61, -7.94, 23.95], [-6.72, -8.42, 22.63], [-4.86, -8.34, 22.11], [-5.49, 3.41, 22.2], [-6.6, 1.85, 21.71], [-5.11, -8.77, 20.28], [-6.97, 1.52, 19.75], [-6.28, -10.36, 19.89], [-5.1, 1.57, 19.15]], "largest_force_eV_per_A": 0.067}, "notes_on_the_results": {"warnings": ["The joined cell has rearranged, moving an atom of C in Y₂C₃ by 1.4 Å, and another search could end elsewhere."]}, "run_times": ["structure search with the learned potential PET-MAD and D3 (280 atoms): 1,334 s on 16 vCPUs (AMD EPYC).", "r²SCAN+rVV10 relaxation of a slab in our DFT code, 5 runs (160 to 280 atoms): 1,142 to 4,517 s each on 16 vCPUs (AMD EPYC, Intel Xeon).", "r²SCAN+rVV10 single point of a slab in our DFT code, 2 runs (280 atoms): 599 to 819 s each on 60 vCPUs (AMD EPYC, Intel Xeon).", "r²SCAN+rVV10 relaxation of a slab in our DFT code, 6 runs (120 to 280 atoms): 743 to 8,259 s each on 16 vCPUs (AMD EPYC).", "r²SCAN+rVV10 single point of a slab in our DFT code, 3 runs (120 atoms): 457 to 735 s each on 16 vCPUs (AMD EPYC).", "r²SCAN+rVV10 single point of a slab in our DFT code (160 atoms): 170 s on 16 vCPUs (AMD EPYC).", "r²SCAN+rVV10 single point of a slab in our DFT code (280 atoms): 6,611 s on 60 vCPUs (Intel Xeon)."]}